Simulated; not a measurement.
{"material": "YRh₂ on AlSb(001)", "family": "metallic compounds on III–V and II–VI semiconductors", "design": {"semiconductor": "AlSb", "face": "(001)", "contact": "YRh2"}, "name": "YRh₂ on AlSb(001)", "semiconductor": "AlSb", "semiconductor_face": "(001)", "contact": "YRh2", "contact_structure": "relaxed from COD 1537870", "contact_space_group": "Fd-3m", "spin": "none, so any magnetic order is left out", "terminating_element": null, "segregated_element": null, "method": "Periodic cells of alternating semiconductor and contact, each with two interfaces and its own orientation of the contact, which takes the strain. The learned potential PET-MAD chose each cell's endings and arrangement. Our DFT code then relaxed all but the semiconductor's middle in r²SCAN (PAW, 480 eV). A barrier joins r²SCAN's Fermi level to the bulk's HSE06 band edges through the electrostatic potential in that middle, with spin–orbit coupling in the valence edge. It and the interface energy are means of the cell's two interfaces. The interface energy is against the bulk semiconductor and the strained contact, whose strain energy is the learned potential's, at the chemical potentials given, which are in the middle of any range that is left free, and against the pure element for any added atoms. That with no reservoir has each cell at the potentials that favour it least, of those that the two crystals allow. A relaxation has settled once its forces are under 0.12 eV/Å and the next step promises under 0.03 eV, or once they are under 0.35 eV/Å and two steps have gained under 0.03 eV.", "check_against_measurements": {"summary": "This method failed its comparison with measurements on such contacts. Against 47 published barriers of cleanly laid contacts on III–V crystals, nearly all pure metals and two on an antimony-covered face, it was 0.30 eV off (root mean square), and 0.19 eV too low on average. The difference between two contacts on one crystal was 0.22 eV off, which is worse than the 0.17 eV of predicting none, though the difference between two semiconductors under one metal did beat that. These compounds, the ordered alloys and interface energies are unchecked. So these values are this method's, and aren't known to be a real contact's.", "properties": {}}, "notes": ["every interface is clean and at 0 K; the search lets the outer 3 to 4 Å of each crystal mix, which for a reactive metal can take up most or all of the contact, as that may be only 11 Å thick", "the search is short and can miss the lowest arrangement, and the barriers have no image lowering or band bending", "the k-mesh is shifted to leave out the zone's centre, so states at a band's very edge aren't sampled; a negative barrier means that the Fermi level lies in the band, and its size is rough", "VASP supplied the band edges' small steps from the k-mesh to the true extrema, and the spin–orbit shift"], "caution": "Some of these results are doubtful; see the notes after them.", "electron_barrier_eV": 0.71, "hole_barrier_eV": 0.86, "hse06_band_gap_eV": 1.57, "interface_energy_J_per_m2": 0.25, "interface_energy_with_no_reservoir_J_per_m2": 0.73, "values_are": "means over the cells", "cells_without_a_result": 0, "barrier_standard_error_eV": 0.11, "barrier_standard_error_is": "from the difference between a cell's two interfaces", "chemical_potentials_against_the_elements_eV": {"Al": -0.27, "Sb": -0.27, "Y": -1.18, "Rh": -0.59}, "cells": [{"contact_face": "(111)", "contact_strains_percent": [-1.1, -4.8], "area_angstrom2": 114.6, "formula": "Al47Rh54Sb48Y33", "electron_barrier_eV": 0.7, "hole_barrier_eV": 0.87, "interface_energy_J_per_m2": 0.15, "rough_electron_barriers_at_the_semiconductors_upper_and_lower_faces_from_the_field_in_its_middle_eV": [0.51, 0.9], "depth_of_the_deepest_atom_whose_bonding_differs_from_the_bulks_angstrom": 4.7, "k_mesh": [4, 2, 1], "largest_force_eV_per_angstrom": 0.097, "relaxation_settled": true, "thickest_mixed_layer_angstrom": 2.9, "contact_atoms": 87, "contact_atoms_over_3.6_angstrom_from_the_semiconductors": 47, "structure_from_the_learned_potential": {"lattice_angstrom": [[-8.74, 0.0, 0.0], [-4.37, -13.11, 0.0], [-4.792, -3.808, 36.902]], "species": ["Y", "Y", "Y", "Y", "Y", "Rh", "Rh", "Rh", "Rh", "Rh", "Y", "Y", "Y", "Y", "Y", "Sb", "Al", "Al", "Sb", "Rh", "Al", "Al", "Al", "Rh", "Rh", "Rh", "Rh", "Rh", "Rh", "Rh", "Sb", "Sb", "Sb", "Sb", "Rh", "Y", "Al", "Y", "Al", "Al", "Al", "Al", "Al", "Sb", "Sb", "Sb", "Sb", "Sb", "Sb", "Al", "Al", "Al", "Al", "Al", "Al", "Sb", "Sb", "Sb", "Sb", "Sb", "Sb", "Al", "Al", "Al", "Al", "Al", "Al", "Sb", "Sb", "Sb", "Sb", "Sb", "Sb", "Al", "Al", "Al", "Al", "Al", "Al", "Sb", "Sb", "Sb", "Sb", "Sb", "Sb", "Al", "Al", "Al", "Al", "Al", "Al", "Sb", "Sb", "Sb", "Sb", "Sb", "Sb", "Al", "Al", "Al", "Al", "Al", "Al", "Sb", "Sb", "Sb", "Sb", "Sb", "Sb", "Al", "Al", "Al", "Al", "Al", "Al", "Sb", "Sb", "Sb", "Sb", "Sb", "Sb", "Y", "Y", "Y", "Y", "Y", "Y", "Rh", "Rh", "Rh", "Rh", "Rh", "Y", "Y", "Y", "Y", "Y", "Rh", "Rh", "Rh", "Rh", "Rh", "Rh", "Rh", "Rh", "Rh", "Rh", "Rh", "Rh", "Rh", "Rh", "Rh", "Y", "Y", "Y", "Y", "Y", "Rh", "Rh", "Rh", "Rh", "Rh", "Y", "Y", "Y", "Y", "Y", "Rh", "Rh", "Rh", "Rh", "Rh", "Rh", "Rh", "Rh", "Rh", "Rh", "Rh", "Rh", "Rh", "Rh", "Rh"], "cartesian_positions_angstrom": [[-7.66, -1.835, -14.607], [-7.601, -12.38, -14.427], [-3.403, -9.724, -14.512], [-3.354, -4.494, -14.464], [-7.72, -7.081, -14.436], [-9.118, -9.702, -13.8], [-4.755, -7.066, -13.718], [-4.694, -1.995, -13.703], [-9.233, -4.496, -13.679], [-4.801, -12.344, -13.695], [-10.51, -12.329, -13.373], [-10.712, -7.144, -13.263], [-6.398, -4.45, -13.198], [-1.708, -1.983, -13.152], [-6.354, -9.58, -13.098], [-6.436, -1.661, -11.715], [-4.106, -11.083, -11.7], [-6.302, -12.467, -11.63], [-10.535, -9.83, -11.628], [-6.428, -6.829, -11.611], [-8.73, -5.664, -11.55], [-4.163, -5.947, -11.508], [-4.047, -3.11, -11.461], [-8.805, -8.092, -11.117], [-8.085, -10.882, -11.223], [-4.117, -8.578, -11.137], [-4.042, -0.613, -11.093], [-8.378, -3.326, -10.98], [-8.448, -0.298, -10.927], [-2.26, -4.548, -10.494], [-1.89, -1.888, -10.009], [-6.619, -8.891, -9.958], [-10.894, -7.136, -9.864], [-6.504, -5.013, -9.802], [-5.31, -11.105, -9.585], [-10.623, -12.001, -9.595], [-7.503, -12.309, -9.21], [-6.559, -2.246, -8.832], [-9.17, -4.341, -8.776], [-3.908, -4.415, -8.637], [-4.205, -8.748, -8.638], [-0.301, -0.126, -8.546], [-8.841, -8.486, -8.496], [-8.74, -6.365, -6.928], [-8.799, -2.26, -6.869], [-4.37, -6.574, -6.984], [-4.278, -2.078, -7.013], [-8.774, -10.86, -7.093], [-4.359, -10.921, -6.975], [-6.555, -10.925, -5.408], [-6.555, -6.555, -5.408], [-10.925, -10.925, -5.408], [-2.185, -6.555, -5.408], [-2.185, -2.185, -5.408], [-6.555, -2.185, -5.408], [-6.555, -8.74, -3.863], [-6.555, -4.37, -3.863], [-10.925, -8.74, -3.863], [-2.185, -4.37, -3.863], [-6.555, -13.11, -3.863], [-10.925, -13.11, -3.863], [0.0, 0.0, -2.318], [-4.37, -8.74, -2.318], [-4.37, 0.0, -2.318], [-8.74, -8.74, -2.318], [-8.74, -4.37, -2.318], [-4.37, -4.37, -2.318], [-4.37, -10.925, -0.772], [-4.37, -6.555, -0.772], [-8.74, -10.925, -0.772], [-8.74, -6.555, -0.772], [-8.74, -2.185, -0.772], [-4.37, -2.185, -0.772], [-6.555, -2.185, 0.772], [-10.925, -10.925, 0.772], [-2.185, -2.185, 0.772], [-6.555, -10.925, 0.772], [-6.555, -6.555, 0.772], [-10.925, -6.555, 0.772], [-10.925, -13.11, 2.318], [-10.925, -8.74, 2.318], [-6.555, -13.11, 2.318], [-6.555, -8.74, 2.318], [-6.555, -4.37, 2.318], [-2.185, -4.37, 2.318], [-4.37, -4.37, 3.863], [-4.37, 0.0, 3.863], [-8.74, -4.37, 3.863], [0.0, 0.0, 3.863], [-4.37, -8.74, 3.863], [-8.74, -8.74, 3.863], [-4.37, -2.185, 5.408], [-8.74, -10.925, 5.408], [-8.74, -2.185, 5.408], [-4.37, -10.925, 5.408], [-4.37, -6.555, 5.408], [-8.74, -6.555, 5.408], [-2.188, -6.402, 6.907], [-2.182, -2.217, 6.982], [-6.553, -6.528, 6.982], [-6.559, -2.343, 6.908], [-10.93, -10.928, 6.864], [-6.553, -10.927, 6.98], [-10.956, -8.676, 8.272], [-6.578, -0.067, 8.272], [-6.547, -8.732, 8.555], [-2.168, -0.012, 8.554], [-2.154, -4.344, 8.637], [-6.523, -4.401, 8.636], [-4.57, -0.035, 9.924], [-8.952, -8.711, 9.929], [-4.176, -8.688, 9.996], [-8.537, -0.039, 9.996], [-4.335, -4.346, 10.224], [-8.704, -4.392, 10.223], [-9.007, -10.931, 11.542], [-4.199, -10.918, 11.559], [-4.317, -6.607, 11.755], [-8.672, -2.129, 11.75], [-4.521, -2.031, 11.789], [-8.907, -6.708, 11.796], [-6.637, -8.937, 11.844], [-6.618, -12.914, 11.846], [-6.586, -0.178, 13.447], [-10.965, -8.58, 13.43], [-2.18, -3.172, 13.659], [-6.572, -5.578, 13.669], [-8.004, -8.077, 14.096], [-3.793, -10.942, 14.109], [-3.598, -0.687, 14.084], [-3.684, -5.802, 14.196], [-8.048, -2.927, 14.199], [-8.87, -10.926, 14.69], [-5.196, -2.961, 14.938], [-9.578, -5.796, 14.95], [-5.193, -8.459, 14.958], [-0.818, -0.294, 14.97], [-11.62, -12.212, 16.25], [-11.615, -9.636, 16.212], [-2.963, -4.384, 16.364], [-7.339, -4.351, 16.368], [-2.96, -1.767, 16.51], [-7.262, -12.27, 16.496], [-7.328, -6.972, 16.484], [-7.335, -1.718, 16.47], [-2.976, -7.028, 16.45], [-7.269, -9.582, 16.478], [-5.146, -5.681, 16.399], [-9.494, -8.334, 16.39], [-9.512, -3.054, 16.405], [-5.119, -0.399, 16.31], [-5.057, -10.922, 16.612], [-5.126, -8.292, 18.16], [-9.498, -5.679, 18.13], [-5.151, -3.034, 18.119], [-0.727, -0.449, 18.168], [-9.545, -10.921, 17.977], [-6.576, -0.385, 18.625], [-6.633, -10.914, 18.684], [-11.007, -8.348, 18.638], [-6.619, -5.638, 18.658], [-2.224, -3.095, 18.675], [-3.7, -10.92, 19.24], [-8.106, -8.32, 19.197], [-3.712, -5.664, 19.129], [-8.074, -3.061, 19.227], [-3.713, -0.408, 19.186], [-5.909, -1.738, 20.881], [-5.92, -12.233, 20.907], [-10.282, -9.61, 20.931], [-5.898, -6.991, 20.844], [-1.497, -4.372, 20.928], [-10.292, -12.208, 20.921], [-5.927, -9.6, 20.923], [-10.28, -6.984, 20.823], [-5.903, -4.358, 20.897], [-1.518, -1.738, 20.899], [-8.077, -0.424, 20.892], [-8.114, -10.92, 20.872], [-3.732, -8.305, 20.96], [-8.065, -5.697, 20.97], [-3.718, -3.048, 20.885]]}, "structure_relaxed_in_r2scan": {"lattice_angstrom": [[-8.74, 0.0, 0.0], [-4.37, -13.11, 0.0], [-4.803, -3.778, 36.918]], "species": ["Y", "Y", "Y", "Y", "Y", "Rh", "Rh", "Rh", "Rh", "Rh", "Y", "Y", "Y", "Y", "Y", "Sb", "Al", "Al", "Sb", "Rh", "Al", "Al", "Al", "Rh", "Rh", "Rh", "Rh", "Rh", "Rh", "Rh", "Sb", "Sb", "Sb", "Sb", "Rh", "Y", "Al", "Y", "Al", "Al", "Al", "Al", "Al", "Sb", "Sb", "Sb", "Sb", "Sb", "Sb", "Al", "Al", "Al", "Al", "Al", "Al", "Sb", "Sb", "Sb", "Sb", "Sb", "Sb", "Al", "Al", "Al", "Al", "Al", "Al", "Sb", "Sb", "Sb", "Sb", "Sb", "Sb", "Al", "Al", "Al", "Al", "Al", "Al", "Sb", "Sb", "Sb", "Sb", "Sb", "Sb", "Al", "Al", "Al", "Al", "Al", "Al", "Sb", "Sb", "Sb", "Sb", "Sb", "Sb", "Al", "Al", "Al", "Al", "Al", "Al", "Sb", "Sb", "Sb", "Sb", "Sb", "Sb", "Al", "Al", "Al", "Al", "Al", "Al", "Sb", "Sb", "Sb", "Sb", "Sb", "Sb", "Y", "Y", "Y", "Y", "Y", "Y", "Rh", "Rh", "Rh", "Rh", "Rh", "Y", "Y", "Y", "Y", "Y", "Rh", "Rh", "Rh", "Rh", "Rh", "Rh", "Rh", "Rh", "Rh", "Rh", "Rh", "Rh", "Rh", "Rh", "Rh", "Y", "Y", "Y", "Y", "Y", "Rh", "Rh", "Rh", "Rh", "Rh", "Y", "Y", "Y", "Y", "Y", "Rh", "Rh", "Rh", "Rh", "Rh", "Rh", "Rh", "Rh", "Rh", "Rh", "Rh", "Rh", "Rh", "Rh", "Rh"], "cartesian_positions_angstrom": [[-7.653, -1.851, -14.609], [-7.58, -12.391, -14.409], [-3.389, -9.766, -14.501], [-3.318, -4.519, -14.461], [-7.696, -7.121, -14.434], [-9.134, -9.729, -13.847], [-4.715, -7.07, -13.788], [-4.708, -2.023, -13.737], [-9.199, -4.528, -13.781], [-4.798, -12.378, -13.715], [-10.478, -12.354, -13.369], [-10.698, -7.182, -13.287], [-6.365, -4.487, -13.254], [-1.701, -2.002, -13.128], [-6.344, -9.596, -12.975], [-6.426, -1.708, -11.721], [-4.073, -11.149, -11.696], [-6.289, -12.498, -11.624], [-10.499, -9.851, -11.637], [-6.387, -6.829, -11.653], [-8.724, -5.667, -11.599], [-4.132, -5.977, -11.524], [-4.044, -3.133, -11.47], [-8.774, -8.107, -11.128], [-8.048, -10.868, -11.165], [-4.088, -8.634, -11.149], [-4.05, -0.632, -11.12], [-8.385, -3.328, -10.992], [-8.421, -0.346, -10.886], [-2.28, -4.571, -10.463], [-1.874, -1.916, -10.0], [-6.585, -8.829, -9.881], [-10.878, -7.15, -9.88], [-6.514, -4.977, -9.841], [-5.366, -11.131, -9.635], [-10.589, -12.01, -9.575], [-7.506, -12.381, -9.23], [-6.592, -2.223, -8.824], [-9.151, -4.346, -8.78], [-3.943, -4.383, -8.653], [-4.188, -8.714, -8.63], [-0.299, -0.095, -8.526], [-8.833, -8.481, -8.504], [-8.743, -6.36, -6.924], [-8.803, -2.257, -6.864], [-4.366, -6.543, -6.983], [-4.305, -2.056, -7.001], [-8.776, -10.851, -7.083], [-4.36, -10.881, -6.982], [-6.555, -10.925, -5.408], [-6.555, -6.555, -5.408], [-10.925, -10.925, -5.408], [-2.185, -6.555, -5.408], [-2.185, -2.185, -5.408], [-6.555, -2.185, -5.408], [-6.555, -8.74, -3.863], [-6.555, -4.37, -3.863], [-10.925, -8.74, -3.863], [-2.185, -4.37, -3.863], [-6.555, -13.11, -3.863], [-10.925, -13.11, -3.863], [0.0, 0.0, -2.318], [-4.37, -8.74, -2.318], [-4.37, 0.0, -2.318], [-8.74, -8.74, -2.318], [-8.74, -4.37, -2.318], [-4.37, -4.37, -2.318], [-4.37, -10.925, -0.772], [-4.37, -6.555, -0.772], [-8.74, -10.925, -0.772], [-8.74, -6.555, -0.772], [-8.74, -2.185, -0.772], [-4.37, -2.185, -0.772], [-6.555, -2.185, 0.772], [-10.925, -10.925, 0.772], [-2.185, -2.185, 0.772], [-6.555, -10.925, 0.772], [-6.555, -6.555, 0.772], [-10.925, -6.555, 0.772], [-10.925, -13.11, 2.318], [-10.925, -8.74, 2.318], [-6.555, -13.11, 2.318], [-6.555, -8.74, 2.318], [-6.555, -4.37, 2.318], [-2.185, -4.37, 2.318], [-4.37, -4.37, 3.863], [-4.37, 0.0, 3.863], [-8.74, -4.37, 3.863], [0.0, 0.0, 3.863], [-4.37, -8.74, 3.863], [-8.74, -8.74, 3.863], [-4.37, -2.185, 5.408], [-8.74, -10.925, 5.408], [-8.74, -2.185, 5.408], [-4.37, -10.925, 5.408], [-4.37, -6.555, 5.408], [-8.74, -6.555, 5.408], [-2.188, -6.432, 6.924], [-2.182, -2.219, 6.984], [-6.552, -6.522, 6.984], [-6.558, -2.309, 6.924], [-10.928, -10.927, 6.883], [-6.552, -10.928, 6.989], [-10.958, -8.693, 8.316], [-6.577, -0.048, 8.318], [-6.55, -8.725, 8.531], [-2.17, -0.018, 8.533], [-2.162, -4.352, 8.609], [-6.529, -4.389, 8.609], [-4.535, -0.041, 9.943], [-8.92, -8.702, 9.941], [-4.219, -8.697, 10.012], [-8.578, -0.037, 10.015], [-4.341, -4.35, 10.204], [-8.712, -4.388, 10.198], [-9.011, -10.93, 11.59], [-4.278, -10.918, 11.601], [-4.344, -6.593, 11.749], [-8.699, -2.15, 11.746], [-4.529, -2.079, 11.796], [-8.916, -6.658, 11.794], [-6.672, -8.907, 11.892], [-6.649, -12.935, 11.905], [-6.587, -0.197, 13.387], [-10.962, -8.562, 13.37], [-2.175, -3.147, 13.719], [-6.562, -5.597, 13.716], [-7.978, -8.126, 14.145], [-3.731, -10.947, 14.131], [-3.574, -0.641, 14.141], [-3.682, -5.776, 14.194], [-8.051, -2.946, 14.208], [-8.986, -10.928, 14.721], [-5.203, -2.944, 14.937], [-9.578, -5.817, 14.946], [-5.157, -8.454, 14.954], [-0.781, -0.31, 14.981], [-11.62, -12.223, 16.298], [-11.613, -9.62, 16.25], [-2.964, -4.384, 16.394], [-7.352, -4.358, 16.388], [-2.962, -1.762, 16.53], [-7.262, -12.262, 16.455], [-7.31, -6.982, 16.485], [-7.334, -1.732, 16.506], [-2.979, -7.016, 16.461], [-7.272, -9.595, 16.433], [-5.136, -5.66, 16.419], [-9.486, -8.312, 16.436], [-9.503, -3.065, 16.446], [-5.123, -0.416, 16.336], [-5.05, -10.924, 16.601], [-5.136, -8.315, 18.139], [-9.492, -5.673, 18.156], [-5.155, -3.05, 18.143], [-0.736, -0.439, 18.163], [-9.502, -10.921, 17.983], [-6.572, -0.387, 18.634], [-6.617, -10.922, 18.677], [-11.007, -8.341, 18.626], [-6.628, -5.639, 18.648], [-2.231, -3.102, 18.671], [-3.671, -10.925, 19.244], [-8.096, -8.321, 19.224], [-3.706, -5.676, 19.154], [-8.071, -3.058, 19.271], [-3.71, -0.425, 19.203], [-5.906, -1.739, 20.892], [-5.922, -12.241, 20.856], [-10.284, -9.603, 20.902], [-5.9, -7.008, 20.805], [-1.49, -4.372, 20.922], [-10.272, -12.222, 20.941], [-5.911, -9.618, 20.886], [-10.268, -6.987, 20.833], [-5.893, -4.371, 20.894], [-1.5, -1.741, 20.863], [-8.063, -0.406, 20.902], [-8.116, -10.921, 20.816], [-3.726, -8.29, 20.926], [-8.042, -5.691, 20.996], [-3.701, -3.038, 20.919]]}}, {"contact_face": "(110)", "contact_strains_percent": [0.9, -4.8], "area_angstrom2": 114.6, "formula": "Al48Rh65Sb48Y38", "electron_barrier_eV": 0.72, "hole_barrier_eV": 0.86, "interface_energy_J_per_m2": 0.35, "rough_electron_barriers_at_the_semiconductors_upper_and_lower_faces_from_the_field_in_its_middle_eV": [0.81, 0.62], "depth_of_the_deepest_atom_whose_bonding_differs_from_the_bulks_angstrom": 4.7, "k_mesh": [4, 2, 1], "largest_force_eV_per_angstrom": 0.039, "relaxation_settled": true, "thickest_mixed_layer_angstrom": 2.7, "contact_atoms": 103, "contact_atoms_over_3.6_angstrom_from_the_semiconductors": 62, "structure_from_the_learned_potential": {"lattice_angstrom": [[8.74, 0.0, 0.0], [0.0, 13.11, 0.0], [1.033, -4.396, 39.582]], "species": ["Y", "Y", "Y", "Y", "Y", "Y", "Rh", "Rh", "Rh", "Rh", "Rh", "Rh", "Rh", "Rh", "Rh", "Rh", "Rh", "Rh", "Al", "Y", "Rh", "Y", "Y", "Y", "Y", "Y", "Rh", "Al", "Rh", "Rh", "Al", "Al", "Al", "Al", "Y", "Sb", "Sb", "Sb", "Sb", "Sb", "Sb", "Al", "Al", "Al", "Al", "Al", "Al", "Sb", "Sb", "Sb", "Sb", "Sb", "Sb", "Al", "Al", "Al", "Al", "Al", "Al", "Sb", "Sb", "Sb", "Sb", "Sb", "Sb", "Al", "Al", "Al", "Al", "Al", "Al", "Sb", "Sb", "Sb", "Sb", "Sb", "Sb", "Al", "Al", "Al", "Al", "Al", "Al", "Sb", "Sb", "Sb", "Sb", "Sb", "Sb", "Al", "Al", "Al", "Al", "Al", "Al", "Sb", "Sb", "Sb", "Sb", "Sb", "Sb", "Al", "Al", "Al", "Al", "Al", "Al", "Sb", "Sb", "Sb", "Sb", "Sb", "Sb", "Al", "Y", "Al", "Al", "Al", "Al", "Rh", "Al", "Sb", "Sb", "Sb", "Sb", "Sb", "Sb", "Rh", "Rh", "Rh", "Rh", "Rh", "Y", "Y", "Rh", "Y", "Y", "Y", "Y", "Rh", "Rh", "Rh", "Rh", "Rh", "Rh", "Rh", "Rh", "Rh", "Rh", "Rh", "Rh", "Y", "Y", "Y", "Y", "Y", "Y", "Rh", "Rh", "Rh", "Rh", "Rh", "Rh", "Rh", "Rh", "Rh", "Y", "Y", "Y", "Y", "Y", "Y", "Rh", "Rh", "Rh", "Rh", "Rh", "Rh", "Rh", "Rh", "Rh", "Rh", "Rh", "Rh", "Y", "Y", "Y", "Y", "Y", "Y", "Rh", "Rh", "Rh", "Rh", "Rh", "Rh", "Rh", "Rh", "Rh"], "cartesian_positions_angstrom": [[3.122, 9.349, -15.853], [3.205, 12.685, -15.794], [0.189, 3.893, -15.756], [0.244, 0.645, -15.763], [6.049, 8.298, -15.692], [5.955, 4.978, -15.687], [0.212, 8.846, -15.714], [4.591, 2.28, -15.746], [6.1, 0.111, -15.677], [3.078, 4.432, -15.564], [7.556, 11.065, -15.597], [1.62, 6.585, -15.511], [8.023, 6.768, -14.254], [1.039, 10.937, -14.232], [6.654, 2.245, -14.191], [5.369, 11.136, -14.207], [2.522, 2.259, -14.167], [3.807, 6.467, -13.93], [3.235, 10.932, -13.262], [1.636, 8.277, -13.216], [0.219, 2.249, -13.129], [4.656, 0.63, -13.052], [7.342, 9.518, -12.995], [7.816, 12.776, -12.969], [4.5, 3.944, -12.9], [1.236, 4.954, -12.934], [7.234, 4.539, -12.912], [6.062, 6.713, -12.812], [4.597, 8.865, -12.789], [2.028, 13.012, -12.577], [2.076, 2.189, -11.613], [1.105, 10.928, -11.617], [7.108, 2.385, -11.581], [3.634, 6.864, -11.474], [4.37, 10.884, -10.552], [6.288, 8.452, -10.23], [6.795, 4.672, -10.205], [6.477, 0.107, -10.113], [1.97, 8.728, -10.069], [2.488, 4.501, -10.066], [2.105, 13.11, -9.916], [0.147, 4.408, -8.568], [4.664, 4.385, -8.564], [8.49, 8.664, -8.533], [4.264, 8.595, -8.47], [8.621, -0.003, -8.444], [4.364, 0.118, -8.426], [4.392, 2.269, -6.933], [4.37, 6.48, -6.922], [4.381, 10.912, -7.008], [0.006, 2.227, -6.983], [0.004, 6.534, -6.952], [-0.04, 10.875, -6.99], [6.555, 10.925, -5.408], [6.555, 2.185, -5.408], [6.555, 6.555, -5.408], [2.185, 10.925, -5.408], [2.185, 2.185, -5.408], [2.185, 6.555, -5.408], [6.555, 0.0, -3.863], [6.555, 4.37, -3.863], [6.555, 8.74, -3.863], [2.185, 0.0, -3.863], [2.185, 4.37, -3.863], [2.185, 8.74, -3.863], [0.0, 8.74, -2.318], [0.0, 13.11, -2.318], [0.0, 4.37, -2.318], [4.37, 8.74, -2.318], [4.37, 13.11, -2.318], [4.37, 4.37, -2.318], [0.0, 10.925, -0.772], [0.0, 2.185, -0.772], [0.0, 6.555, -0.772], [4.37, 10.925, -0.772], [4.37, 2.185, -0.772], [4.37, 6.555, -0.772], [2.185, 6.555, 0.772], [2.185, 10.925, 0.772], [2.185, 2.185, 0.772], [6.555, 6.555, 0.772], [6.555, 10.925, 0.772], [6.555, 2.185, 0.772], [2.185, 8.74, 2.318], [2.185, 0.0, 2.318], [2.185, 4.37, 2.318], [6.555, 8.74, 2.318], [6.555, 0.0, 2.318], [6.555, 4.37, 2.318], [4.37, 4.37, 3.863], [4.37, 8.74, 3.863], [4.37, 13.11, 3.863], [0.0, 4.37, 3.863], [0.0, 8.74, 3.863], [0.0, 13.11, 3.863], [4.37, 6.555, 5.408], [4.37, 10.925, 5.408], [4.37, 2.185, 5.408], [0.0, 6.555, 5.408], [0.0, 10.925, 5.408], [0.0, 2.185, 5.408], [6.546, 2.213, 6.97], [6.586, 6.458, 6.934], [6.564, 10.961, 6.934], [2.205, 2.081, 6.973], [2.122, 6.777, 6.908], [2.194, 10.938, 7.01], [1.86, 4.451, 8.27], [6.62, 8.723, 8.424], [6.554, 13.127, 8.525], [6.676, 4.366, 8.616], [2.514, 13.083, 8.65], [2.168, 8.8, 8.662], [4.204, 3.263, 9.108], [4.233, 6.52, 9.24], [0.135, 0.047, 9.818], [8.668, 8.32, 10.257], [0.182, 4.858, 10.539], [4.815, 12.711, 10.626], [2.588, 4.033, 10.8], [5.758, 9.289, 10.865], [8.151, 11.019, 11.419], [3.27, 10.556, 11.475], [0.485, 2.231, 11.458], [4.865, 2.349, 11.548], [2.322, 6.614, 11.608], [6.093, 6.532, 11.626], [8.576, 6.688, 12.139], [5.697, 11.105, 12.441], [4.211, 0.113, 13.038], [2.677, 2.314, 13.049], [7.031, 8.795, 13.011], [1.493, 12.715, 13.084], [7.011, 0.552, 13.112], [1.166, 4.47, 13.187], [7.189, 3.924, 13.176], [1.122, 9.242, 13.225], [4.09, 4.848, 13.33], [4.242, 8.288, 13.366], [3.609, 10.999, 14.358], [7.709, 10.997, 14.345], [6.514, 6.564, 14.381], [1.852, 6.654, 14.386], [0.522, 2.238, 14.454], [4.809, 2.201, 14.527], [1.285, 11.009, 15.572], [4.176, 6.605, 15.678], [7.052, 2.217, 15.755], [8.536, 0.041, 15.707], [5.635, 4.417, 15.804], [2.723, 8.824, 15.795], [5.646, 12.622, 15.805], [2.68, 0.611, 15.865], [8.498, 4.979, 15.892], [8.548, 8.218, 15.868], [2.671, 3.839, 15.909], [5.668, 9.41, 15.858], [0.5, 2.22, 17.128], [3.415, 11.028, 17.079], [6.336, 6.632, 17.106], [4.889, 2.266, 17.187], [7.873, 10.962, 17.06], [2.009, 6.606, 17.098], [1.242, 4.426, 18.508], [4.17, 0.065, 18.518], [7.095, 8.804, 18.5], [7.078, 3.85, 18.552], [1.258, 12.606, 18.492], [4.195, 8.241, 18.471], [4.16, 5.007, 18.508], [7.054, 0.621, 18.494], [1.263, 9.382, 18.476], [2.683, 2.224, 18.541], [5.64, 11.002, 18.42], [8.551, 6.623, 18.485], [4.866, 2.23, 19.938], [7.8, 11.004, 19.826], [1.997, 6.613, 19.848], [0.478, 2.253, 19.872], [3.476, 10.986, 19.845], [6.376, 6.606, 19.858], [5.624, 4.424, 21.226], [8.527, 0.064, 21.196], [2.728, 8.811, 21.178], [2.695, 3.845, 21.165], [5.632, 12.619, 21.196], [8.574, 8.248, 21.177], [8.524, 5.009, 21.219], [2.683, 0.614, 21.22], [5.636, 9.384, 21.147], [7.051, 2.233, 21.3], [1.26, 10.989, 21.147], [4.194, 6.634, 21.198], [0.536, 2.231, 22.607], [3.406, 11.001, 22.592], [6.398, 6.625, 22.601], [4.841, 2.242, 22.692], [7.844, 10.992, 22.578], [2.0, 6.635, 22.578]]}, "structure_relaxed_in_r2scan": {"lattice_angstrom": [[8.74, 0.0, 0.0], [0.0, 13.11, 0.0], [1.014, -4.426, 39.601]], "species": ["Y", "Y", "Y", "Y", "Y", "Y", "Rh", "Rh", "Rh", "Rh", "Rh", "Rh", "Rh", "Rh", "Rh", "Rh", "Rh", "Rh", "Al", "Y", "Rh", "Y", "Y", "Y", "Y", "Y", "Rh", "Al", "Rh", "Rh", "Al", "Al", "Al", "Al", "Y", "Sb", "Sb", "Sb", "Sb", "Sb", "Sb", "Al", "Al", "Al", "Al", "Al", "Al", "Sb", "Sb", "Sb", "Sb", "Sb", "Sb", "Al", "Al", "Al", "Al", "Al", "Al", "Sb", "Sb", "Sb", "Sb", "Sb", "Sb", "Al", "Al", "Al", "Al", "Al", "Al", "Sb", "Sb", "Sb", "Sb", "Sb", "Sb", "Al", "Al", "Al", "Al", "Al", "Al", "Sb", "Sb", "Sb", "Sb", "Sb", "Sb", "Al", "Al", "Al", "Al", "Al", "Al", "Sb", "Sb", "Sb", "Sb", "Sb", "Sb", "Al", "Al", "Al", "Al", "Al", "Al", "Sb", "Sb", "Sb", "Sb", "Sb", "Sb", "Al", "Y", "Al", "Al", "Al", "Al", "Rh", "Al", "Sb", "Sb", "Sb", "Sb", "Sb", "Sb", "Rh", "Rh", "Rh", "Rh", "Rh", "Y", "Y", "Rh", "Y", "Y", "Y", "Y", "Rh", "Rh", "Rh", "Rh", "Rh", "Rh", "Rh", "Rh", "Rh", "Rh", "Rh", "Rh", "Y", "Y", "Y", "Y", "Y", "Y", "Rh", "Rh", "Rh", "Rh", "Rh", "Rh", "Rh", "Rh", "Rh", "Y", "Y", "Y", "Y", "Y", "Y", "Rh", "Rh", "Rh", "Rh", "Rh", "Rh", "Rh", "Rh", "Rh", "Rh", "Rh", "Rh", "Y", "Y", "Y", "Y", "Y", "Y", "Rh", "Rh", "Rh", "Rh", "Rh", "Rh", "Rh", "Rh", "Rh"], "cartesian_positions_angstrom": [[3.156, 9.367, -15.822], [3.205, 12.697, -15.774], [0.179, 3.932, -15.709], [0.259, 0.69, -15.718], [6.08, 8.331, -15.702], [5.969, 5.015, -15.664], [0.232, 8.879, -15.749], [4.596, 2.298, -15.78], [6.1, 0.14, -15.723], [3.092, 4.455, -15.584], [7.57, 11.105, -15.59], [1.642, 6.629, -15.528], [8.054, 6.828, -14.278], [1.063, 10.946, -14.288], [6.592, 2.224, -14.162], [5.379, 11.199, -14.222], [2.575, 2.323, -14.159], [3.792, 6.448, -13.936], [3.239, 10.944, -13.264], [1.62, 8.297, -13.21], [0.221, 2.249, -13.105], [4.661, 0.629, -13.011], [7.315, 9.565, -12.986], [7.857, 12.798, -12.929], [4.554, 3.948, -12.836], [1.272, 4.971, -12.916], [7.293, 4.571, -12.961], [6.086, 6.743, -12.842], [4.568, 8.854, -12.887], [2.019, 13.006, -12.549], [2.126, 2.182, -11.63], [1.134, 10.918, -11.611], [7.07, 2.386, -11.602], [3.652, 6.862, -11.498], [4.379, 10.871, -10.602], [6.334, 8.476, -10.218], [6.719, 4.656, -10.223], [6.488, 0.07, -10.12], [1.996, 8.697, -10.067], [2.421, 4.464, -10.061], [2.133, 13.122, -9.898], [0.084, 4.374, -8.593], [4.617, 4.367, -8.574], [8.504, 8.66, -8.532], [4.29, 8.604, -8.486], [8.629, -0.023, -8.455], [4.39, 0.102, -8.416], [4.388, 2.262, -6.928], [4.368, 6.485, -6.931], [4.379, 10.907, -6.993], [-0.002, 2.205, -6.979], [-0.002, 6.512, -6.958], [-0.034, 10.869, -6.971], [6.555, 10.925, -5.408], [6.555, 2.185, -5.408], [6.555, 6.555, -5.408], [2.185, 10.925, -5.408], [2.185, 2.185, -5.408], [2.185, 6.555, -5.408], [6.555, 0.0, -3.863], [6.555, 4.37, -3.863], [6.555, 8.74, -3.863], [2.185, 0.0, -3.863], [2.185, 4.37, -3.863], [2.185, 8.74, -3.863], [0.0, 8.74, -2.318], [0.0, 13.11, -2.318], [0.0, 4.37, -2.318], [4.37, 8.74, -2.318], [4.37, 13.11, -2.318], [4.37, 4.37, -2.318], [0.0, 10.925, -0.772], [0.0, 2.185, -0.772], [0.0, 6.555, -0.772], [4.37, 10.925, -0.772], [4.37, 2.185, -0.772], [4.37, 6.555, -0.772], [2.185, 6.555, 0.772], [2.185, 10.925, 0.772], [2.185, 2.185, 0.772], [6.555, 6.555, 0.772], [6.555, 10.925, 0.772], [6.555, 2.185, 0.772], [2.185, 8.74, 2.318], [2.185, 0.0, 2.318], [2.185, 4.37, 2.318], [6.555, 8.74, 2.318], [6.555, 0.0, 2.318], [6.555, 4.37, 2.318], [4.37, 4.37, 3.863], [4.37, 8.74, 3.863], [4.37, 13.11, 3.863], [0.0, 4.37, 3.863], [0.0, 8.74, 3.863], [0.0, 13.11, 3.863], [4.37, 6.555, 5.408], [4.37, 10.925, 5.408], [4.37, 2.185, 5.408], [0.0, 6.555, 5.408], [0.0, 10.925, 5.408], [0.0, 2.185, 5.408], [6.555, 2.224, 6.958], [6.583, 6.471, 6.937], [6.572, 10.963, 6.946], [2.198, 2.074, 6.964], [2.122, 6.747, 6.902], [2.197, 10.929, 7.005], [1.887, 4.413, 8.264], [6.625, 8.721, 8.436], [6.58, 13.149, 8.516], [6.694, 4.364, 8.615], [2.529, 13.078, 8.64], [2.154, 8.783, 8.618], [4.24, 3.425, 9.306], [4.222, 6.582, 9.278], [0.155, 0.057, 9.85], [8.689, 8.313, 10.26], [0.158, 4.908, 10.522], [4.82, 12.746, 10.588], [2.517, 4.109, 10.832], [5.768, 9.307, 10.882], [8.17, 11.007, 11.429], [3.278, 10.64, 11.55], [0.482, 2.241, 11.523], [4.864, 2.332, 11.637], [2.329, 6.68, 11.651], [6.098, 6.517, 11.641], [8.576, 6.708, 12.145], [5.734, 11.128, 12.43], [4.207, 0.087, 12.999], [2.656, 2.3, 13.104], [7.04, 8.808, 13.014], [1.486, 12.708, 13.118], [7.001, 0.545, 13.131], [1.138, 4.49, 13.238], [7.216, 3.946, 13.204], [1.11, 9.249, 13.265], [4.07, 4.843, 13.325], [4.282, 8.309, 13.392], [3.572, 10.996, 14.43], [7.701, 11.005, 14.417], [6.499, 6.555, 14.445], [1.893, 6.686, 14.439], [0.481, 2.206, 14.491], [4.836, 2.194, 14.581], [1.267, 11.007, 15.67], [4.174, 6.607, 15.74], [7.058, 2.242, 15.858], [8.523, 0.049, 15.754], [5.611, 4.411, 15.834], [2.725, 8.828, 15.837], [5.631, 12.615, 15.825], [2.695, 0.628, 15.861], [8.516, 5.005, 15.902], [8.526, 8.198, 15.889], [2.652, 3.834, 15.893], [5.676, 9.425, 15.883], [0.517, 2.214, 17.177], [3.42, 11.016, 17.156], [6.338, 6.617, 17.168], [4.879, 2.276, 17.241], [7.857, 10.979, 17.142], [1.996, 6.614, 17.155], [1.242, 4.426, 18.538], [4.161, 0.069, 18.551], [7.08, 8.803, 18.528], [7.081, 3.859, 18.56], [1.263, 12.61, 18.508], [4.183, 8.232, 18.475], [4.151, 5.004, 18.507], [7.05, 0.62, 18.517], [1.249, 9.37, 18.491], [2.689, 2.234, 18.585], [5.632, 11.01, 18.487], [8.545, 6.625, 18.549], [4.882, 2.232, 19.94], [7.816, 10.999, 19.854], [2.013, 6.617, 19.859], [0.472, 2.249, 19.886], [3.446, 10.983, 19.862], [6.339, 6.607, 19.866], [5.622, 4.424, 21.207], [8.522, 0.064, 21.198], [2.716, 8.814, 21.178], [2.707, 3.85, 21.183], [5.634, 12.617, 21.218], [8.573, 8.258, 21.205], [8.522, 5.009, 21.218], [2.676, 0.608, 21.256], [5.612, 9.368, 21.146], [7.054, 2.228, 21.323], [1.252, 10.994, 21.191], [4.187, 6.631, 21.246], [0.551, 2.23, 22.586], [3.39, 10.987, 22.624], [6.409, 6.61, 22.605], [4.849, 2.25, 22.7], [7.833, 11.004, 22.602], [1.971, 6.642, 22.568]]}}], "notes_on_the_results": {"notes": ["in all of its cells the two crystals have mixed, so the interface isn't abrupt: the barrier there is that of the mixed layer found, and not of the contact's own crystal and face, and the interface energy includes the heat of that reaction, as far as this thin cell and short search let it go", "the search could add or remove atoms at the chemical potentials given, as if from a reservoir, and the interface energy includes what that gained; had the two crystals been their only source, with pure elements left over, the same cells would give 0.73 J/m², or less if those elements reacted in turn"]}, "run_times": ["structure search with the learned potential PET-MAD, 2 runs (182 to 199 atoms): 1,331 to 1,400 s each on 16 vCPUs (AMD EPYC).", "r²SCAN relaxation in our DFT code (182 atoms): 234 s on 16 vCPUs (AMD EPYC).", "r²SCAN single point in our DFT code (182 atoms): 640 s on 60 vCPUs (Intel Xeon).", "r²SCAN relaxation in our DFT code (199 atoms): 549 s on 60 vCPUs (AMD EPYC).", "r²SCAN single point in our DFT code (199 atoms): 179 s on 60 vCPUs (Intel Xeon)."]}